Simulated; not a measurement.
{"formula": "Gd6C3Cl5", "space_group": "C2/m", "property": "Mössbauer parameters", "of": {"nucleus": "155Gd"}, "method": {"name": "r²SCAN", "program": "dft", "known_error": "In our tests its isomer shifts missed 17 measured ones by 0.02 mm/s on average, of a range of 0.7."}, "notes": ["The parameters are for atoms at rest. Velocities are for the γ ray of 86.5 keV. The coupling is eQVzz, for the ground level's tabulated quadrupole moment Q of +1270 mb (Stone, IAEA, INDC(NDS)-0833, 2021). A site's number counts its element's sites in the structure's order.", "The isomer shift is against a source in SmPd₃, from the density at the nucleus by a straight line that is fitted to the measured shifts of 17 sites. Thirteen of those sites are in closely related silicides, and none is in an oxide. In our tests on three metals, Vzz was 0.4 to 1.6 times the measured one.", "Spin–orbit coupling is left out, which can move the gradients at and beside Gd. In our tests it moved some heavy elements' by next to nothing, and Bi's in Bi₂Se₃ by over half.", "The gradients are those of the magnetic state, whose order, uneven filling of the orbitals or slight distortion can give a site a gradient or an asymmetry that the structure's symmetry forbids.", "Where the asymmetry is near 1, the signs and Vzz's axis say little.", "The remaining notes are on the crystal's structure and ground state.", "Without a U, r²SCAN can turn an insulating oxide or halide with moments into a metal.", "r²SCAN can choose the wrong magnetic order in a metal."], "caution": "The crystal's structure or ground state is in some doubt; see the notes after the results.", "values": {"sites": {"Gd1": {"isomer_shift_mm_per_s": 0.45, "quadrupole_coupling_mm_per_s": 3.16, "Vzz_1e21_V_per_m2": 7.18, "asymmetry": 0.98}, "Gd2": {"isomer_shift_mm_per_s": 0.44, "quadrupole_coupling_mm_per_s": -5.23, "Vzz_1e21_V_per_m2": -11.9, "asymmetry": 0.02, "Vzz_axis": "towards a neighbouring C"}, "Gd3": {"isomer_shift_mm_per_s": 0.42, "quadrupole_coupling_mm_per_s": 3.17, "Vzz_1e21_V_per_m2": 7.2, "asymmetry": 0.04, "Vzz_axis": "at 76° to its shortest bond (to C)"}}, "mean_isomer_shift_mm_per_s": 0.44}, "structure": {"cell": {"a": 16.5, "b": 3.696, "c": 12.822, "beta": 127.56}, "sites": [["Gd", "4i", 0.072, 0, 0.7176], ["Gd", "4i", 0.1819, 0, 0.0439], ["Gd", "4i", 0.4556, 0, 0.8405], ["C", "2a", 0, 0, 0], ["C", "4i", 0.3761, 0, 0.1277], ["Cl", "2d", 0, 0.5, 0.5], ["Cl", "4i", 0.1242, 0, 0.3696], ["Cl", "4i", 0.2496, 0, 0.7445]], "relaxed_in": "r²SCAN", "starting_structure": "a measured one from the Crystallography Open Database"}, "ground_state": {"method": "r²SCAN", "program": "dft", "energy_above_hull_meV_per_atom": 0, "magnetic_order": "antiferromagnetic", "kind_of_order_is_decided_in_this_method": false}, "notes_on_the_results": {"notes": ["At Gd1 the asymmetry is so near 1 that the quadrupole coupling and Vzz have no sign.", "No hyperfine field is given, since in our tests at Eu and Gd its contact part was 3 to 8 times the whole measured field.", "The remaining notes are on the crystal's structure and ground state.", "The magnetic order is undecided, since the lowest states are too close to rank with confidence."]}, "run_times": {"this_property": ["r²SCAN single point with electric field gradients, 2 runs (28 atoms, spin-polarised): 2.4 min (84 k-points) and 4.2 min (160 k-points) on 16 vCPUs (AMD EPYC)."]}}